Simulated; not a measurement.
{"material": "amorphous Mg₀.₇Si₀.₃O₁.₃ on 4H-SiC", "family": "amorphous insulators on GaN and silicon carbide", "design": {"channel": "4H-SiC", "host": "Mg", "guest": "Si", "share": 0.3, "nitrogen": 0}, "what": "one periodic stack of amorphous Mg₀.₇Si₀.₃O₁.₃ and 4H-SiC(0001), with two interfaces", "formula": "Mg35C120H24O77Si135", "method": "Quenched from the melt with the learned potential PET-MAD, and partly relaxed in r²SCAN with the channel's inner planes held. The barriers use this stack's line-up, HSE06 edges for the channel, and dielectric-dependent PBE0 edges for the vibrating glass. The channel is two mirrored halves, whose backs are capped with hydrogen and face each other across a gap.", "check_against_measurements": {"summary": "Barriers for holes were compared with 18 photoemission values from three groups, mostly of simple oxides on GaN. A change of insulator within one group's values was 0.63 eV off, against 1.03 eV for predicting no change, but among the metal oxides alone it was hardly better than predicting no change. Barriers for electrons failed the same check (1.6 eV off, no better than no change), and oxynitrides, the interface's own dipole and the other properties are unchecked.", "properties": {"barrier for holes": {"bar": "missed, with an error in a change of 0.63 eV, where 0.5 was allowed and predicting no change gives 1.03", "least_change_taken_as_resolved": "0.65 eV"}}, "failed": {"barrier for electrons": "an error in a change of 1.63 eV, against a bar of 0.50 and 1.60 for predicting no change"}}, "known_limit": "Against 12 measured cases on GaN and SiC, ten of this method's conduction edges were within about 0.8 eV, as often high as low. MgO's was about 3 eV too low, and that of an oxide of Al and Ti 1.5 eV too high. So a change in the barrier for electrons between insulators was no better than predicting none.", "caveats": ["By our own rule, a cell is partly crystallised if its cations' strongest Bragg peak is over half a perfect crystal's. Glassy ones have 0.15 to 0.4 of it, and some lie between.", "The hybrid's gaps of these glasses can miss those of real films by about 2 eV either way. Silica's is 9.9 eV against a measured 8.9 (Afanas'ev and Stesmans, 2000), and MgO's barriers on GaN are 2.3 eV for holes and 0.1 for electrons, against a measured 1.2 and 2.8 (Supardan and colleagues, 2019)."], "why_null": "On GaN, this method put the conduction edge about 3 eV too low for MgO, and 1.5 eV too high for an oxide of Al and Ti, so it gives no barrier for electrons for insulators like those.", "quench_ps": 13.8, "partly_crystallised": false, "strongest_bragg_peak_of_the_cations": 0.221, "barriers_ev": {"electrons": null, "holes": 2.676}, "r2scan_gap_at_one_k_point_ev": 1.591, "largest_force_left_ev_angstrom": 0.114, "structure_from_learned_potential": {"lattice_angstrom": [[9.228, 5.328, 0.0], [-9.228, 5.328, 0.0], [0.0, 0.0, 45.634]], "sites_fractional": [["Si", 0.0003, 0.5063, 0.601], ["Si", 0.1641, 0.8319, 0.6006], ["Si", 0.0021, 0.9999, 0.6002], ["Si", 0.1695, 0.3342, 0.6018], ["Si", 0.3383, 0.6702, 0.6004], ["Si", 0.3318, 0.1655, 0.6008], ["Si", 0.501, 0.5007, 0.6024], ["Si", 0.6629, 0.8342, 0.6], ["Si", 0.4963, 0.9976, 0.5995], ["Si", 0.6635, 0.3372, 0.6028], ["Si", 0.8305, 0.6726, 0.5995], ["Si", 0.8328, 0.1677, 0.5933], ["C", 0.1688, 0.6675, 0.587], ["C", 0.3313, 0.9982, 0.5868], ["C", 0.1659, 0.1679, 0.5866], ["C", 0.3337, 0.5011, 0.5876], ["C", 0.5, 0.8353, 0.5852], ["C", 0.4992, 0.3337, 0.5871], ["C", 0.6629, 0.6687, 0.5863], ["C", 0.833, 0.0002, 0.587], ["C", 0.6651, 0.1688, 0.588], ["C", 0.8315, 0.5017, 0.5876], ["C", 0.0007, 0.8345, 0.5859], ["C", 0.0005, 0.3365, 0.5882], ["Si", 0.1672, 0.6672, 0.5454], ["Si", 0.3323, 0.9992, 0.5454], ["Si", 0.1673, 0.1672, 0.5455], ["Si", 0.3339, 0.5001, 0.5459], ["Si", 0.4994, 0.8328, 0.5447], ["Si", 0.4999, 0.334, 0.5459], ["Si", 0.6651, 0.6664, 0.5453], ["Si", 0.8332, 0.9993, 0.5446], ["Si", 0.6657, 0.1673, 0.545], ["Si", 0.8326, 0.5004, 0.5458], ["Si", 0.0007, 0.8337, 0.5451], ["Si", 0.0009, 0.3346, 0.5451], ["C", 0.1667, 0.5, 0.5317], ["C", 0.3333, 0.8333, 0.5317], ["C", 0.1667, 1.0, 0.5317], ["C", 0.3333, 0.3333, 0.5317], ["C", 0.5, 0.6667, 0.5317], ["C", 0.5, 0.1667, 0.5317], ["C", 0.6667, 0.5, 0.5317], ["C", 0.8333, 0.8333, 0.5317], ["C", 0.6667, 1.0, 0.5317], ["C", 0.8333, 0.3333, 0.5317], ["C", 0.0, 0.6667, 0.5317], ["C", 0.0, 0.1667, 0.5317], ["Si", 0.1667, 0.5, 0.4902], ["Si", 0.3333, 0.8333, 0.4902], ["Si", 0.1667, 1.0, 0.4902], ["Si", 0.3333, 0.3333, 0.4902], ["Si", 0.5, 0.6667, 0.4902], ["Si", 0.5, 0.1667, 0.4902], ["Si", 0.6667, 0.5, 0.4902], ["Si", 0.8333, 0.8333, 0.4902], ["Si", 0.6667, 1.0, 0.4902], ["Si", 0.8333, 0.3333, 0.4902], ["Si", 0.0, 0.6667, 0.4902], ["Si", 0.0, 0.1667, 0.4902], ["C", 0.1667, 0.6667, 0.4763], ["C", 0.3333, 0.0, 0.4763], ["C", 0.1667, 0.1667, 0.4763], ["C", 0.3333, 0.5, 0.4763], ["C", 0.5, 0.8333, 0.4763], ["C", 0.5, 0.3333, 0.4763], ["C", 0.6667, 0.6667, 0.4763], ["C", 0.8333, 0.0, 0.4763], ["C", 0.6667, 0.1667, 0.4763], ["C", 0.8333, 0.5, 0.4763], ["C", 0.0, 0.8333, 0.4763], ["C", 0.0, 0.3333, 0.4763], ["Si", 0.1667, 0.6667, 0.435], ["Si", 0.3333, 0.0, 0.435], ["Si", 0.1667, 0.1667, 0.435], ["Si", 0.3333, 0.5, 0.435], ["Si", 0.5, 0.8333, 0.435], ["Si", 0.5, 0.3333, 0.435], ["Si", 0.6667, 0.6667, 0.435], ["Si", 0.8333, 0.0, 0.435], ["Si", 0.6667, 0.1667, 0.435], ["Si", 0.8333, 0.5, 0.435], ["Si", 0.0, 0.8333, 0.435], ["Si", 0.0, 0.3333, 0.435], ["C", 1.0, 0.5, 0.4213], ["C", 0.1667, 0.8333, 0.4213], ["C", 0.0, 0.0, 0.4213], ["C", 0.1667, 0.3333, 0.4213], ["C", 0.3333, 0.6667, 0.4213], ["C", 0.3333, 0.1667, 0.4213], ["C", 0.5, 0.5, 0.4213], ["C", 0.6667, 0.8333, 0.4213], ["C", 0.5, 1.0, 0.4213], ["C", 0.6667, 0.3333, 0.4213], ["C", 0.8333, 0.6667, 0.4213], ["C", 0.8333, 0.1667, 0.4213], ["Si", 1.0, 0.5, 0.3798], ["Si", 0.1667, 0.8333, 0.3798], ["Si", 0.0, 0.0, 0.3798], ["Si", 0.1667, 0.3333, 0.3798], ["Si", 0.3333, 0.6667, 0.3798], ["Si", 0.3333, 0.1667, 0.3798], ["Si", 0.5, 0.5, 0.3798], ["Si", 0.6667, 0.8333, 0.3798], ["Si", 0.5, 1.0, 0.3798], ["Si", 0.6667, 0.3333, 0.3798], ["Si", 0.8333, 0.6667, 0.3798], ["Si", 0.8333, 0.1667, 0.3798], ["C", 0.1667, 0.6667, 0.366], ["C", 0.3333, 0.0, 0.366], ["C", 0.1667, 0.1667, 0.366], ["C", 0.3333, 0.5, 0.366], ["C", 0.5, 0.8333, 0.366], ["C", 0.5, 0.3333, 0.366], ["C", 0.6667, 0.6667, 0.366], ["C", 0.8333, 0.0, 0.366], ["C", 0.6667, 0.1667, 0.366], ["C", 0.8333, 0.5, 0.366], ["C", 0.0, 0.8333, 0.366], ["C", 0.0, 0.3333, 0.366], ["H", 0.1667, 0.6667, 0.3426], ["H", 0.3333, 0.0, 0.3426], ["H", 0.1667, 0.1667, 0.3426], ["H", 0.3333, 0.5, 0.3426], ["H", 0.5, 0.8333, 0.3426], ["H", 0.5, 0.3333, 0.3426], ["H", 0.6667, 0.6667, 0.3426], ["H", 0.8333, 0.0, 0.3426], ["H", 0.6667, 0.1667, 0.3426], ["H", 0.8333, 0.5, 0.3426], ["H", 0.0, 0.8333, 0.3426], ["H", 0.0, 0.3333, 0.3426], ["Si", 0.0007, 0.5039, 0.9984], ["Si", 0.1678, 0.8425, 0.999], ["Si", 0.003, 0.0049, 0.0012], ["Si", 0.165, 0.339, 0.9971], ["Si", 0.3369, 0.6712, 0.0002], ["Si", 0.334, 0.1714, 0.001], ["Si", 0.4994, 0.4994, 0.0001], ["Si", 0.6654, 0.8358, 0.001], ["Si", 0.5005, 0.0047, 0.0019], ["Si", 0.6678, 0.3379, 0.999], ["Si", 0.8323, 0.6712, 0.0003], ["Si", 0.834, 0.1727, 0.9985], ["C", 0.1691, 0.6731, 0.0115], ["C", 0.3337, 0.0039, 0.0143], ["C", 0.1671, 0.1736, 0.0136], ["C", 0.3321, 0.5025, 0.0126], ["C", 0.5003, 0.8364, 0.0147], ["C", 0.5013, 0.335, 0.014], ["C", 0.6645, 0.6694, 0.0142], ["C", 0.8339, 0.0036, 0.0126], ["C", 0.668, 0.1709, 0.0134], ["C", 0.8348, 0.5041, 0.0133], ["C", 0.001, 0.8374, 0.014], ["C", 0.0004, 0.3373, 0.0131], ["Si", 0.1668, 0.6678, 0.0545], ["Si", 0.3332, 0.0005, 0.0555], ["Si", 0.1666, 0.1685, 0.0551], ["Si", 0.3325, 0.5, 0.0547], ["Si", 0.4998, 0.8332, 0.0558], ["Si", 0.5005, 0.3335, 0.0552], ["Si", 0.6661, 0.667, 0.0553], ["Si", 0.8336, 0.0008, 0.055], ["Si", 0.6674, 0.1681, 0.055], ["Si", 0.8336, 0.5003, 0.0547], ["Si", 0.0004, 0.8339, 0.0553], ["Si", 0.0001, 0.3339, 0.0545], ["C", 0.1667, 0.5, 0.0688], ["C", 0.3333, 0.8333, 0.0688], ["C", 0.1667, 1.0, 0.0688], ["C", 0.3333, 0.3333, 0.0688], ["C", 0.5, 0.6667, 0.0688], ["C", 0.5, 0.1667, 0.0688], ["C", 0.6667, 0.5, 0.0688], ["C", 0.8333, 0.8333, 0.0688], ["C", 0.6667, 1.0, 0.0688], ["C", 0.8333, 0.3333, 0.0688], ["C", 0.0, 0.6667, 0.0688], ["C", 0.0, 0.1667, 0.0688], ["Si", 0.1667, 0.5, 0.1103], ["Si", 0.3333, 0.8333, 0.1103], ["Si", 0.1667, 1.0, 0.1103], ["Si", 0.3333, 0.3333, 0.1103], ["Si", 0.5, 0.6667, 0.1103], ["Si", 0.5, 0.1667, 0.1103], ["Si", 0.6667, 0.5, 0.1103], ["Si", 0.8333, 0.8333, 0.1103], ["Si", 0.6667, 1.0, 0.1103], ["Si", 0.8333, 0.3333, 0.1103], ["Si", 0.0, 0.6667, 0.1103], ["Si", 0.0, 0.1667, 0.1103], ["C", 0.1667, 0.6667, 0.1242], ["C", 0.3333, 0.0, 0.1242], ["C", 0.1667, 0.1667, 0.1242], ["C", 0.3333, 0.5, 0.1242], ["C", 0.5, 0.8333, 0.1242], ["C", 0.5, 0.3333, 0.1242], ["C", 0.6667, 0.6667, 0.1242], ["C", 0.8333, 0.0, 0.1242], ["C", 0.6667, 0.1667, 0.1242], ["C", 0.8333, 0.5, 0.1242], ["C", 0.0, 0.8333, 0.1242], ["C", 0.0, 0.3333, 0.1242], ["Si", 0.1667, 0.6667, 0.1655], ["Si", 0.3333, 0.0, 0.1655], ["Si", 0.1667, 0.1667, 0.1655], ["Si", 0.3333, 0.5, 0.1655], ["Si", 0.5, 0.8333, 0.1655], ["Si", 0.5, 0.3333, 0.1655], ["Si", 0.6667, 0.6667, 0.1655], ["Si", 0.8333, 0.0, 0.1655], ["Si", 0.6667, 0.1667, 0.1655], ["Si", 0.8333, 0.5, 0.1655], ["Si", 0.0, 0.8333, 0.1655], ["Si", 0.0, 0.3333, 0.1655], ["C", 1.0, 0.5, 0.1792], ["C", 0.1667, 0.8333, 0.1792], ["C", 0.0, 0.0, 0.1792], ["C", 0.1667, 0.3333, 0.1792], ["C", 0.3333, 0.6667, 0.1792], ["C", 0.3333, 0.1667, 0.1792], ["C", 0.5, 0.5, 0.1792], ["C", 0.6667, 0.8333, 0.1792], ["C", 0.5, 1.0, 0.1792], ["C", 0.6667, 0.3333, 0.1792], ["C", 0.8333, 0.6667, 0.1792], ["C", 0.8333, 0.1667, 0.1792], ["Si", 1.0, 0.5, 0.2207], ["Si", 0.1667, 0.8333, 0.2207], ["Si", 0.0, 0.0, 0.2207], ["Si", 0.1667, 0.3333, 0.2207], ["Si", 0.3333, 0.6667, 0.2207], ["Si", 0.3333, 0.1667, 0.2207], ["Si", 0.5, 0.5, 0.2207], ["Si", 0.6667, 0.8333, 0.2207], ["Si", 0.5, 1.0, 0.2207], ["Si", 0.6667, 0.3333, 0.2207], ["Si", 0.8333, 0.6667, 0.2207], ["Si", 0.8333, 0.1667, 0.2207], ["C", 0.1667, 0.6667, 0.2345], ["C", 0.3333, 0.0, 0.2345], ["C", 0.1667, 0.1667, 0.2345], ["C", 0.3333, 0.5, 0.2345], ["C", 0.5, 0.8333, 0.2345], ["C", 0.5, 0.3333, 0.2345], ["C", 0.6667, 0.6667, 0.2345], ["C", 0.8333, 0.0, 0.2345], ["C", 0.6667, 0.1667, 0.2345], ["C", 0.8333, 0.5, 0.2345], ["C", 0.0, 0.8333, 0.2345], ["C", 0.0, 0.3333, 0.2345], ["H", 0.1667, 0.6667, 0.258], ["H", 0.3333, 0.0, 0.258], ["H", 0.1667, 0.1667, 0.258], ["H", 0.3333, 0.5, 0.258], ["H", 0.5, 0.8333, 0.258], ["H", 0.5, 0.3333, 0.258], ["H", 0.6667, 0.6667, 0.258], ["H", 0.8333, 0.0, 0.258], ["H", 0.6667, 0.1667, 0.258], ["H", 0.8333, 0.5, 0.258], ["H", 0.0, 0.8333, 0.258], ["H", 0.0, 0.3333, 0.258], ["O", 0.1489, 0.8119, 0.6367], ["O", 0.767, 0.8118, 0.6954], ["O", 0.1175, 0.1145, 0.8004], ["O", 0.8074, 0.4877, 0.9102], ["O", 0.4141, 0.7625, 0.7967], ["Si", 0.5039, 0.4656, 0.8357], ["Mg", 0.4705, 0.4543, 0.7672], ["Mg", 0.8366, 0.3506, 0.9419], ["O", 0.5772, 0.3519, 0.7516], ["O", 0.0176, 0.0472, 0.6937], ["O", 0.4299, 0.8827, 0.8583], ["O", 0.6836, 0.8639, 0.8676], ["Mg", 0.8474, 0.6568, 0.8295], ["Mg", 0.9444, 0.4197, 0.821], ["O", 0.6331, 0.4687, 0.6975], ["Si", 0.4166, 0.0317, 0.8518], ["O", 0.2562, 0.0032, 0.8586], ["Mg", 0.2711, 0.4337, 0.8659], ["O", 0.737, 0.9755, 0.8043], ["O", 0.9414, 0.6531, 0.6778], ["O", 0.8552, 0.9903, 0.9148], ["O", 0.97, 0.9973, 0.8611], ["O", 0.6556, 0.338, 0.6383], ["Si", 0.8414, 0.991, 0.8801], ["O", 0.3678, 0.8944, 0.7348], ["O", 0.8833, 0.8147, 0.8014], ["O", 0.3655, 0.6899, 0.9623], ["O", 0.3158, 0.156, 0.9653], ["O", 0.6479, 0.842, 0.9638], ["O", 0.8148, 0.129, 0.8731], ["Mg", 0.4274, 0.9525, 0.7837], ["Mg", 0.1324, 0.2846, 0.7818], ["Mg", 0.3408, 0.4504, 0.6635], ["Mg", 0.91, 0.837, 0.665], ["O", 0.1842, 0.0015, 0.7372], ["Mg", 0.4699, 0.2454, 0.667], ["Si", 0.2108, 0.8702, 0.7446], ["O", 0.8201, 0.6783, 0.9655], ["Mg", 0.0487, 0.9509, 0.7724], ["O", 0.1793, 0.6655, 0.6835], ["O", 0.9497, 0.7797, 0.9128], ["Mg", 0.6035, 0.6331, 0.7115], ["O", 0.837, 0.1794, 0.9628], ["Mg", 0.9892, 0.1673, 0.9394], ["Si", 0.7599, 0.1235, 0.7862], ["O", 0.3701, 0.5531, 0.7018], ["Mg", 0.8124, 0.8096, 0.9362], ["O", 0.8666, 0.5334, 0.8016], ["Mg", 0.4312, 0.5569, 0.9345], ["O", 0.5466, 0.1501, 0.8735], ["O", 0.5549, 0.1948, 0.7023], ["Si", 0.9402, 0.3053, 0.8759], ["Mg", 0.2061, 0.1637, 0.7165], ["O", 0.1718, 0.3325, 0.6372], ["Mg", 0.6223, 0.6637, 0.8784], ["O", 0.5875, 0.6487, 0.7528], ["Mg", 0.6808, 0.3674, 0.7892], ["Si", 0.6433, 0.35, 0.7197], ["O", 0.3118, 0.273, 0.6837], ["Mg", 0.8927, 0.2576, 0.73], ["O", 0.5496, 0.4345, 0.8046], ["O", 0.9235, 0.2111, 0.7711], ["O", 0.322, 0.1509, 0.6356], ["O", 0.4982, 0.986, 0.9658], ["Mg", 0.601, 0.0032, 0.8858], ["O", 0.2505, 0.3313, 0.7432], ["O", 0.6508, 0.8505, 0.6358], ["Mg", 0.6853, 0.3669, 0.8751], ["Mg", 0.2729, 0.1389, 0.8265], ["O", 0.0115, 0.5244, 0.6367], ["Mg", 0.3099, 0.7336, 0.8922], ["O", 0.5059, 0.5006, 0.6378], ["O", 0.6265, 0.6377, 0.9184], ["O", 0.4378, 0.0814, 0.8175], ["O", 0.8918, 0.941, 0.7464], ["Si", 0.1753, 0.021, 0.9494], ["Mg", 0.927, 0.9973, 0.8199], ["O", 0.2828, 0.6008, 0.7492], ["O", 0.0726, 0.709, 0.7394], ["Mg", 0.1348, 0.5022, 0.9315], ["O", 0.0721, 0.3436, 0.8536], ["Mg", 0.5779, 0.0303, 0.7173], ["O", 0.8639, 0.387, 0.8616], ["O", 0.4997, 0.4867, 0.9651], ["O", 0.0197, 0.0113, 0.9641], ["O", 0.9652, 0.6937, 0.8638], ["O", 0.6259, 0.0666, 0.7629], ["Si", 0.9554, 0.6441, 0.8982], ["Mg", 0.6773, 0.5123, 0.9425], ["Si", 0.2424, 0.4628, 0.7265], ["O", 0.997, 0.994, 0.6354], ["O", 0.0795, 0.4093, 0.7158], ["O", 0.9736, 0.322, 0.9112], ["O", 0.0049, 0.5025, 0.9628], ["Mg", 0.1503, 0.1533, 0.6573], ["O", 0.4981, 0.9836, 0.6353], ["Mg", 0.7395, 0.5225, 0.6602], ["O", 0.1599, 0.3454, 0.9608], ["Si", 0.506, 0.8524, 0.9512], ["Si", 0.2921, 0.6008, 0.7862], ["O", 0.7857, 0.0681, 0.7119], ["Si", 0.5076, 0.8484, 0.6505], ["Mg", 0.3445, 0.7328, 0.7088], ["O", 0.475, 0.6013, 0.845], ["O", 0.6748, 0.3454, 0.9633], ["O", 0.129, 0.5498, 0.7978], ["Mg", 0.543, 0.8137, 0.8313], ["O", 0.5078, 0.8652, 0.685], ["O", 0.204, 0.8705, 0.781], ["Mg", 0.9995, 0.5561, 0.711], ["O", 0.3157, 0.4657, 0.7936], ["O", 0.1081, 0.6452, 0.9053], ["Mg", 0.0426, 0.6598, 0.7818], ["O", 0.3609, 0.3253, 0.8486], ["Si", 0.0779, 0.6691, 0.6583], ["Mg", 0.7366, 0.8091, 0.773], ["O", 0.17, 0.8741, 0.9631], ["O", 0.1728, 0.0596, 0.9164], ["O", 0.3686, 0.6945, 0.6366], ["O", 0.492, 0.8602, 0.9165], ["O", 0.3031, 0.5457, 0.9025], ["O", 0.7582, 0.2457, 0.8067], ["O", 0.6539, 0.5184, 0.8557], ["Mg", 0.0851, 0.927, 0.8835], ["O", 0.8124, 0.3878, 0.7236], ["Si", 0.8627, 0.9682, 0.7123], ["O", 0.8217, 0.6863, 0.6341]]}, "structure_after_r2scan": {"lattice_angstrom": [[9.228, 5.328, 0.0], [-9.228, 5.328, 0.0], [0.0, 0.0, 45.634]], "sites_fractional": [["Si", 0.0006, 0.5034, 0.6007], ["Si", 0.1634, 0.8289, 0.6009], ["Si", 0.0011, 0.9972, 0.6003], ["Si", 0.1693, 0.3312, 0.6022], ["Si", 0.3378, 0.6683, 0.6002], ["Si", 0.3317, 0.1627, 0.6008], ["Si", 0.5007, 0.4985, 0.6027], ["Si", 0.663, 0.8321, 0.6], ["Si", 0.4966, 0.9956, 0.5999], ["Si", 0.6631, 0.3344, 0.6027], ["Si", 0.8302, 0.6695, 0.5998], ["Si", 0.8325, 0.1658, 0.5936], ["C", 0.1686, 0.6657, 0.5869], ["C", 0.3311, 0.9957, 0.587], ["C", 0.1656, 0.1654, 0.5867], ["C", 0.3332, 0.4991, 0.5878], ["C", 0.5001, 0.8336, 0.5852], ["C", 0.4987, 0.3317, 0.5872], ["C", 0.6632, 0.6667, 0.5865], ["C", 0.8328, 0.9984, 0.5869], ["C", 0.6647, 0.1667, 0.5878], ["C", 0.8318, 0.4994, 0.5876], ["C", 0.0002, 0.8321, 0.5861], ["C", 0.0008, 0.3342, 0.5881], ["Si", 0.1672, 0.667, 0.5455], ["Si", 0.3322, 0.9985, 0.5456], ["Si", 0.1673, 0.1667, 0.5457], ["Si", 0.3338, 0.4996, 0.5461], ["Si", 0.4992, 0.8325, 0.5448], ["Si", 0.4999, 0.3338, 0.546], ["Si", 0.6649, 0.666, 0.5456], ["Si", 0.8332, 0.9991, 0.5446], ["Si", 0.6656, 0.1669, 0.545], ["Si", 0.8326, 0.5002, 0.546], ["Si", 0.0008, 0.8333, 0.5453], ["Si", 0.0009, 0.334, 0.5451], ["C", 0.1667, 0.5, 0.5317], ["C", 0.3333, 0.8333, 0.5317], ["C", 0.1667, 1.0, 0.5317], ["C", 0.3333, 0.3333, 0.5317], ["C", 0.5, 0.6667, 0.5317], ["C", 0.5, 0.1667, 0.5317], ["C", 0.6667, 0.5, 0.5317], ["C", 0.8333, 0.8333, 0.5317], ["C", 0.6667, 1.0, 0.5317], ["C", 0.8333, 0.3333, 0.5317], ["C", 0.0, 0.6667, 0.5317], ["C", 0.0, 0.1667, 0.5317], ["Si", 0.1667, 0.5, 0.4902], ["Si", 0.3333, 0.8333, 0.4902], ["Si", 0.1667, 1.0, 0.4902], ["Si", 0.3333, 0.3333, 0.4902], ["Si", 0.5, 0.6667, 0.4902], ["Si", 0.5, 0.1667, 0.4902], ["Si", 0.6667, 0.5, 0.4902], ["Si", 0.8333, 0.8333, 0.4902], ["Si", 0.6667, 1.0, 0.4902], ["Si", 0.8333, 0.3333, 0.4902], ["Si", 0.0, 0.6667, 0.4902], ["Si", 0.0, 0.1667, 0.4902], ["C", 0.1667, 0.6667, 0.4763], ["C", 0.3333, 0.0, 0.4763], ["C", 0.1667, 0.1667, 0.4763], ["C", 0.3333, 0.5, 0.4763], ["C", 0.5, 0.8333, 0.4763], ["C", 0.5, 0.3333, 0.4763], ["C", 0.6667, 0.6667, 0.4763], ["C", 0.8333, 0.0, 0.4763], ["C", 0.6667, 0.1667, 0.4763], ["C", 0.8333, 0.5, 0.4763], ["C", 0.0, 0.8333, 0.4763], ["C", 0.0, 0.3333, 0.4763], ["Si", 0.1667, 0.6667, 0.435], ["Si", 0.3333, 0.0, 0.435], ["Si", 0.1667, 0.1667, 0.435], ["Si", 0.3333, 0.5, 0.435], ["Si", 0.5, 0.8333, 0.435], ["Si", 0.5, 0.3333, 0.435], ["Si", 0.6667, 0.6667, 0.435], ["Si", 0.8333, 0.0, 0.435], ["Si", 0.6667, 0.1667, 0.435], ["Si", 0.8333, 0.5, 0.435], ["Si", 0.0, 0.8333, 0.435], ["Si", 0.0, 0.3333, 0.435], ["C", 1.0, 0.5, 0.4213], ["C", 0.1667, 0.8333, 0.4213], ["C", 0.0, 0.0, 0.4213], ["C", 0.1667, 0.3333, 0.4213], ["C", 0.3333, 0.6667, 0.4213], ["C", 0.3333, 0.1667, 0.4213], ["C", 0.5, 0.5, 0.4213], ["C", 0.6667, 0.8333, 0.4213], ["C", 0.5, 1.0, 0.4213], ["C", 0.6667, 0.3333, 0.4213], ["C", 0.8333, 0.6667, 0.4213], ["C", 0.8333, 0.1667, 0.4213], ["Si", 1.0, 0.5, 0.3798], ["Si", 0.1667, 0.8333, 0.3798], ["Si", 0.0, 0.0, 0.3798], ["Si", 0.1667, 0.3333, 0.3798], ["Si", 0.3333, 0.6667, 0.3798], ["Si", 0.3333, 0.1667, 0.3798], ["Si", 0.5, 0.5, 0.3798], ["Si", 0.6667, 0.8333, 0.3798], ["Si", 0.5, 1.0, 0.3798], ["Si", 0.6667, 0.3333, 0.3798], ["Si", 0.8333, 0.6667, 0.3798], ["Si", 0.8333, 0.1667, 0.3798], ["C", 0.1667, 0.6667, 0.366], ["C", 0.3333, 0.0, 0.366], ["C", 0.1667, 0.1667, 0.366], ["C", 0.3333, 0.5, 0.366], ["C", 0.5, 0.8333, 0.366], ["C", 0.5, 0.3333, 0.366], ["C", 0.6667, 0.6667, 0.366], ["C", 0.8333, 0.0, 0.366], ["C", 0.6667, 0.1667, 0.366], ["C", 0.8333, 0.5, 0.366], ["C", 0.0, 0.8333, 0.366], ["C", 0.0, 0.3333, 0.366], ["H", 0.1667, 0.6667, 0.3426], ["H", 0.3333, 0.0, 0.3426], ["H", 0.1667, 0.1667, 0.3426], ["H", 0.3333, 0.5, 0.3426], ["H", 0.5, 0.8333, 0.3426], ["H", 0.5, 0.3333, 0.3426], ["H", 0.6667, 0.6667, 0.3426], ["H", 0.8333, 0.0, 0.3426], ["H", 0.6667, 0.1667, 0.3426], ["H", 0.8333, 0.5, 0.3426], ["H", 0.0, 0.8333, 0.3426], ["H", 0.0, 0.3333, 0.3426], ["Si", 0.0002, 0.5006, 0.9985], ["Si", 0.1676, 0.8393, 0.9994], ["Si", 0.0033, 0.0021, 0.0013], ["Si", 0.1648, 0.3361, 0.9974], ["Si", 0.3365, 0.6683, 0.0004], ["Si", 0.3339, 0.1688, 0.0012], ["Si", 0.4995, 0.4969, 0.0002], ["Si", 0.6652, 0.8331, 0.0012], ["Si", 0.5, 0.0017, 0.0019], ["Si", 0.6676, 0.3346, 0.9994], ["Si", 0.8322, 0.668, 0.0005], ["Si", 0.8336, 0.1695, 0.9989], ["C", 0.1687, 0.6702, 0.0117], ["C", 0.3342, 0.0017, 0.0144], ["C", 0.1673, 0.1711, 0.0138], ["C", 0.3324, 0.5002, 0.0127], ["C", 0.5, 0.834, 0.0148], ["C", 0.501, 0.3327, 0.0141], ["C", 0.6646, 0.6672, 0.0142], ["C", 0.8341, 0.0008, 0.0126], ["C", 0.6673, 0.1677, 0.0135], ["C", 0.8348, 0.5017, 0.0135], ["C", 0.0006, 0.8346, 0.0141], ["C", 0.0001, 0.3346, 0.0134], ["Si", 0.1668, 0.6673, 0.0544], ["Si", 0.3334, 0.0002, 0.0554], ["Si", 0.1666, 0.1681, 0.055], ["Si", 0.3325, 0.4996, 0.0547], ["Si", 0.4998, 0.8329, 0.0558], ["Si", 0.5004, 0.333, 0.0552], ["Si", 0.666, 0.6666, 0.0552], ["Si", 0.8337, 0.0003, 0.0549], ["Si", 0.6671, 0.1675, 0.055], ["Si", 0.8336, 0.4999, 0.0547], ["Si", 0.0002, 0.8333, 0.0552], ["Si", 1.0, 0.3334, 0.0546], ["C", 0.1667, 0.5, 0.0688], ["C", 0.3333, 0.8333, 0.0688], ["C", 0.1667, 1.0, 0.0688], ["C", 0.3333, 0.3333, 0.0688], ["C", 0.5, 0.6667, 0.0688], ["C", 0.5, 0.1667, 0.0688], ["C", 0.6667, 0.5, 0.0688], ["C", 0.8333, 0.8333, 0.0688], ["C", 0.6667, 1.0, 0.0688], ["C", 0.8333, 0.3333, 0.0688], ["C", 0.0, 0.6667, 0.0688], ["C", 0.0, 0.1667, 0.0688], ["Si", 0.1667, 0.5, 0.1103], ["Si", 0.3333, 0.8333, 0.1103], ["Si", 0.1667, 1.0, 0.1103], ["Si", 0.3333, 0.3333, 0.1103], ["Si", 0.5, 0.6667, 0.1103], ["Si", 0.5, 0.1667, 0.1103], ["Si", 0.6667, 0.5, 0.1103], ["Si", 0.8333, 0.8333, 0.1103], ["Si", 0.6667, 1.0, 0.1103], ["Si", 0.8333, 0.3333, 0.1103], ["Si", 0.0, 0.6667, 0.1103], ["Si", 0.0, 0.1667, 0.1103], ["C", 0.1667, 0.6667, 0.1242], ["C", 0.3333, 0.0, 0.1242], ["C", 0.1667, 0.1667, 0.1242], ["C", 0.3333, 0.5, 0.1242], ["C", 0.5, 0.8333, 0.1242], ["C", 0.5, 0.3333, 0.1242], ["C", 0.6667, 0.6667, 0.1242], ["C", 0.8333, 0.0, 0.1242], ["C", 0.6667, 0.1667, 0.1242], ["C", 0.8333, 0.5, 0.1242], ["C", 0.0, 0.8333, 0.1242], ["C", 0.0, 0.3333, 0.1242], ["Si", 0.1667, 0.6667, 0.1655], ["Si", 0.3333, 0.0, 0.1655], ["Si", 0.1667, 0.1667, 0.1655], ["Si", 0.3333, 0.5, 0.1655], ["Si", 0.5, 0.8333, 0.1655], ["Si", 0.5, 0.3333, 0.1655], ["Si", 0.6667, 0.6667, 0.1655], ["Si", 0.8333, 0.0, 0.1655], ["Si", 0.6667, 0.1667, 0.1655], ["Si", 0.8333, 0.5, 0.1655], ["Si", 0.0, 0.8333, 0.1655], ["Si", 0.0, 0.3333, 0.1655], ["C", 1.0, 0.5, 0.1792], ["C", 0.1667, 0.8333, 0.1792], ["C", 0.0, 0.0, 0.1792], ["C", 0.1667, 0.3333, 0.1792], ["C", 0.3333, 0.6667, 0.1792], ["C", 0.3333, 0.1667, 0.1792], ["C", 0.5, 0.5, 0.1792], ["C", 0.6667, 0.8333, 0.1792], ["C", 0.5, 1.0, 0.1792], ["C", 0.6667, 0.3333, 0.1792], ["C", 0.8333, 0.6667, 0.1792], ["C", 0.8333, 0.1667, 0.1792], ["Si", 1.0, 0.5, 0.2207], ["Si", 0.1667, 0.8333, 0.2207], ["Si", 0.0, 0.0, 0.2207], ["Si", 0.1667, 0.3333, 0.2207], ["Si", 0.3333, 0.6667, 0.2207], ["Si", 0.3333, 0.1667, 0.2207], ["Si", 0.5, 0.5, 0.2207], ["Si", 0.6667, 0.8333, 0.2207], ["Si", 0.5, 1.0, 0.2207], ["Si", 0.6667, 0.3333, 0.2207], ["Si", 0.8333, 0.6667, 0.2207], ["Si", 0.8333, 0.1667, 0.2207], ["C", 0.1667, 0.6667, 0.2345], ["C", 0.3333, 0.0, 0.2345], ["C", 0.1667, 0.1667, 0.2345], ["C", 0.3333, 0.5, 0.2345], ["C", 0.5, 0.8333, 0.2345], ["C", 0.5, 0.3333, 0.2345], ["C", 0.6667, 0.6667, 0.2345], ["C", 0.8333, 0.0, 0.2345], ["C", 0.6667, 0.1667, 0.2345], ["C", 0.8333, 0.5, 0.2345], ["C", 0.0, 0.8333, 0.2345], ["C", 0.0, 0.3333, 0.2345], ["H", 0.1667, 0.6667, 0.258], ["H", 0.3333, 0.0, 0.258], ["H", 0.1667, 0.1667, 0.258], ["H", 0.3333, 0.5, 0.258], ["H", 0.5, 0.8333, 0.258], ["H", 0.5, 0.3333, 0.258], ["H", 0.6667, 0.6667, 0.258], ["H", 0.8333, 0.0, 0.258], ["H", 0.6667, 0.1667, 0.258], ["H", 0.8333, 0.5, 0.258], ["H", 0.0, 0.8333, 0.258], ["H", 0.0, 0.3333, 0.258], ["O", 0.1481, 0.8062, 0.6372], ["O", 0.7667, 0.794, 0.6959], ["O", 0.1215, 0.0955, 0.801], ["O", 0.8088, 0.4749, 0.9104], ["O", 0.4173, 0.7433, 0.7974], ["Si", 0.5064, 0.4454, 0.8362], ["Mg", 0.4731, 0.4327, 0.7677], ["Mg", 0.8357, 0.3421, 0.9422], ["O", 0.5802, 0.3318, 0.7517], ["O", 0.0183, 0.0276, 0.6941], ["O", 0.4359, 0.8668, 0.8581], ["O", 0.6912, 0.8504, 0.8678], ["Mg", 0.8513, 0.6343, 0.8292], ["Mg", 0.9467, 0.3987, 0.8211], ["O", 0.634, 0.451, 0.6976], ["Si", 0.4215, 0.0146, 0.8515], ["O", 0.2616, 0.9863, 0.8588], ["Mg", 0.2768, 0.4221, 0.8664], ["O", 0.7423, 0.955, 0.8044], ["O", 0.9424, 0.6414, 0.6779], ["O", 0.8583, 0.9814, 0.9152], ["O", 0.9773, 0.9865, 0.8617], ["O", 0.6555, 0.3319, 0.6383], ["Si", 0.8478, 0.98, 0.8803], ["O", 0.3708, 0.8756, 0.7355], ["O", 0.8877, 0.794, 0.8017], ["O", 0.3649, 0.6857, 0.9627], ["O", 0.316, 0.1523, 0.9656], ["O", 0.6464, 0.8372, 0.964], ["O", 0.8199, 0.1165, 0.873], ["Mg", 0.4296, 0.9317, 0.7837], ["Mg", 0.1356, 0.2651, 0.7825], ["Mg", 0.3416, 0.4374, 0.664], ["Mg", 0.9116, 0.8306, 0.6648], ["O", 0.187, 0.9821, 0.7373], ["Mg", 0.4716, 0.2315, 0.667], ["Si", 0.2127, 0.8503, 0.7448], ["O", 0.8204, 0.6716, 0.9656], ["Mg", 0.0529, 0.932, 0.7728], ["O", 0.1812, 0.6545, 0.6831], ["O", 0.9498, 0.7667, 0.9125], ["Mg", 0.605, 0.615, 0.7124], ["O", 0.8363, 0.1736, 0.9633], ["Mg", 0.9872, 0.1601, 0.9401], ["Si", 0.764, 0.1028, 0.7866], ["O", 0.3739, 0.5393, 0.7026], ["Mg", 0.8145, 0.7999, 0.9359], ["O", 0.8666, 0.5091, 0.8013], ["Mg", 0.4362, 0.553, 0.934], ["O", 0.5513, 0.134, 0.8731], ["O", 0.5556, 0.1772, 0.7022], ["Si", 0.9448, 0.2926, 0.8762], ["Mg", 0.2082, 0.1449, 0.7168], ["O", 0.1721, 0.3253, 0.6376], ["Mg", 0.6368, 0.6502, 0.8777], ["O", 0.5912, 0.6269, 0.7536], ["Mg", 0.6798, 0.3405, 0.7897], ["Si", 0.6455, 0.332, 0.7195], ["O", 0.3123, 0.2592, 0.6843], ["Mg", 0.8972, 0.2411, 0.7303], ["O", 0.5446, 0.4041, 0.8051], ["O", 0.9278, 0.1933, 0.7714], ["O", 0.3223, 0.1463, 0.6357], ["O", 0.4969, 0.9808, 0.9658], ["Mg", 0.606, 0.9883, 0.8857], ["O", 0.2529, 0.3134, 0.7436], ["O", 0.6515, 0.8473, 0.6359], ["Mg", 0.6888, 0.3491, 0.8753], ["Mg", 0.2788, 0.1244, 0.827], ["O", 0.0137, 0.5181, 0.6364], ["Mg", 0.3108, 0.7211, 0.8922], ["O", 0.5057, 0.4971, 0.638], ["O", 0.6298, 0.6274, 0.9179], ["O", 0.4408, 0.0638, 0.8172], ["O", 0.8941, 0.9207, 0.7467], ["Si", 0.1772, 0.0158, 0.9497], ["Mg", 0.9313, 0.976, 0.8204], ["O", 0.2851, 0.5811, 0.7502], ["O", 0.076, 0.6886, 0.7392], ["Mg", 0.1353, 0.4916, 0.9324], ["O", 0.0777, 0.3289, 0.8544], ["Mg", 0.5807, 0.0141, 0.7176], ["O", 0.8692, 0.3742, 0.8617], ["O", 0.5005, 0.4834, 0.9653], ["O", 0.0222, 0.0085, 0.9642], ["O", 0.9664, 0.6782, 0.8638], ["O", 0.6298, 0.0476, 0.7634], ["Si", 0.9564, 0.6308, 0.8983], ["Mg", 0.6778, 0.5038, 0.9429], ["Si", 0.246, 0.4461, 0.727], ["O", 0.995, 0.9897, 0.6355], ["O", 0.084, 0.3936, 0.7158], ["O", 0.9751, 0.3109, 0.9116], ["O", 0.0034, 0.4957, 0.9631], ["Mg", 0.1506, 0.1445, 0.6574], ["O", 0.4996, 0.9815, 0.6358], ["Mg", 0.7402, 0.5149, 0.6604], ["O", 0.159, 0.3405, 0.9613], ["Si", 0.5045, 0.847, 0.9514], ["Si", 0.2951, 0.5816, 0.7871], ["O", 0.7886, 0.0506, 0.7126], ["Si", 0.5079, 0.8441, 0.6504], ["Mg", 0.3455, 0.7167, 0.7085], ["O", 0.4844, 0.586, 0.8449], ["O", 0.6747, 0.3389, 0.9638], ["O", 0.1325, 0.5323, 0.7988], ["Mg", 0.548, 0.796, 0.8316], ["O", 0.5077, 0.8539, 0.685], ["O", 0.2045, 0.8497, 0.7812], ["Mg", 0.0008, 0.5386, 0.7102], ["O", 0.3182, 0.446, 0.7945], ["O", 0.1093, 0.6335, 0.9057], ["Mg", 0.0433, 0.6377, 0.7817], ["O", 0.3641, 0.3091, 0.8503], ["Si", 0.0796, 0.6611, 0.6583], ["Mg", 0.7405, 0.7885, 0.7735], ["O", 0.17, 0.8694, 0.9637], ["O", 0.1774, 0.0479, 0.9164], ["O", 0.3683, 0.6932, 0.6363], ["O", 0.4919, 0.8499, 0.9167], ["O", 0.3038, 0.5341, 0.9027], ["O", 0.7614, 0.2225, 0.8077], ["O", 0.6584, 0.4984, 0.8553], ["Mg", 0.091, 0.9142, 0.8838], ["O", 0.8146, 0.3695, 0.7231], ["Si", 0.8637, 0.9493, 0.713], ["O", 0.8213, 0.6795, 0.6346]]}, "definitions": "The barrier for holes is the channel's valence edge less the insulator's, and that for electrons is the insulator's conduction edge less the channel's. By our own rule, the glass's valence edge passes over one filled level for every 20 anions, which in oxides usually puts it 0.2 to 0.7 eV under the highest, and with nitrogen can put it further. Its conduction edge passes over up to as many empty levels that are spread over fewer than ten atoms.", "run_times": ["r²SCAN and HSE06 on the channel's crystal (8 atoms): 8 s on 16 vCPUs (Intel Xeon).", "melt, quench and vibrations of the glass with PET-MAD, 6 runs (124 atoms): 2,793 to 3,827 s each on 4 vCPUs (AMD EPYC).", "r²SCAN relaxation of the glass in the DFT code, 6 runs (124 atoms): 147 to 289 s each on 16 vCPUs (AMD EPYC, Intel Xeon).", "levels of the glass in the DFT code, once with HSE06 and twice with dielectric-dependent PBE0, 6 runs (124 atoms): 283 to 440 s each on 16 vCPUs (AMD EPYC, Intel Xeon).", "melt and quench of the insulator on the channel with PET-MAD, 10 runs (295 atoms): 744 to 2,264 s each on 16 vCPUs (AMD EPYC, Intel Xeon).", "r²SCAN relaxation of the stack in the DFT code, 10 runs (391 atoms): 143 to 557 s each on 16 vCPUs (AMD EPYC, Intel Xeon)."]}